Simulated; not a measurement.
{"formula": "VBr2", "space_group": "P-3m1", "property": "magnetic ordering temperature, exchange couplings and magnons", "method": {"name": "r²SCAN+U+rVV10 (U = 1 eV on V) fit to collinear orders' energies, with a classical Monte Carlo", "program": "The DFT code and UppASD 6.0.2", "known_error": "On oxides and fluorides with a U it was mostly too low, and came within a quarter of the measured ordering temperature for 7 of 9 in our first test but only 1 of 11 in a second, where it gave 0.1 to 2 times the measured one, and it was far too high for a ferromagnetic iodide."}, "notes": ["These values belong to the calculated collinear order, which may well not be the real one, and another order would have others.", "The couplings are from the energies of collinear orders, with the relaxed crystal held. 16 runs were made, in cells of up to 12 atoms. The k-meshes have 30 to 72 points. The order's distortion, which is averaged out of the structure, is left out of these runs too. It lowers the calculated order, so the model can understate that order's stability and its ordering temperature.", "The model leaves out anisotropy, which can hold a collinear order against a small gain.", "The Curie–Weiss temperature is much rougher than an ordering temperature, and can have the wrong sign where couplings compete.", "A coupling's neighbours are the number of such pairs that an atom of its first site has, on average.", "With the same couplings, quantum spins S would have mean-field and Curie–Weiss temperatures (S + 1)/S times as large as these classical ones.", "With a U the couplings and magnons may still be too strong. Classical spins order too low, which can hide that in the temperature.", "The remaining notes are on the crystal's structure and ground state.", "A non-collinear magnetic order, of which none was calculated, may be lower.", "In our tests on five chlorides and bromides, the gap in r²SCAN with a U was up to 1.5 eV too narrow.", "r²SCAN+U+rVV10 can choose the wrong magnetic order, or give one to a crystal that really has none."], "caution": "Some of these results are doubtful; see the notes after them.", "values": {"neel_temperature_K": null, "mean_field_temperature_K": null, "curie_weiss_temperature_K": -123, "model_keeps_the_order": false, "magnon_bandwidth_meV": null, "mean_spins_with_what_they_induce_μB": {"V": 3.0}, "chief_couplings": [{"pair": "V–V", "distance_Å": 3.77, "neighbours": 6, "spins": "67% opposed", "J_meV": -5.1}, {"pair": "V–V", "distance_Å": 6.22, "neighbours": 2, "spins": "opposed", "J_meV": -0.05}, {"pair": "V–V", "distance_Å": 6.54, "neighbours": 6, "spins": "33% opposed", "J_meV": -0.04}, {"pair": "V–V", "distance_Å": 7.28, "neighbours": 12, "spins": "33% opposed", "J_meV": 0.03}, {"pair": "V–V", "distance_Å": 7.55, "neighbours": 6, "spins": "67% opposed", "J_meV": -0.2}]}, "measured": ["Measured: Curie-Weiss temperature -335 K (CdI2 type, magnetic susceptibility).", "Measured: Curie-Weiss temperature -335 K.", "Measured: Curie-Weiss temperature -335 K (CdI2 type, from high-temperature susceptibility, magnetic susceptibility)."], "structure": {"cell": {"a": 3.775, "c": 6.22}, "sites": [["V", "1a", 0, 0, 0], ["Br", "2d", "1/3", "2/3", 0.2415]], "relaxed_in": "r²SCAN+U+rVV10 (U = 1 eV on V)", "starting_structure": "a calculated one from the Materials Project"}, "ground_state": {"method": "r²SCAN+U+rVV10", "program": "dft", "energy_above_hull_meV_per_atom": 0, "magnetic_order": "antiferromagnetic"}, "notes_on_the_results": {"notes": ["They are fitted to E = −Σ J e·e over pairs of unit vectors, so a positive J favours parallel spins. There are 5 couplings, out to 7.5 Å, which take in those of longer bonds. The fit misses the energies by 0.01 meV per spin, where those energies span 22 meV per spin.", "All of one atom's couplings add up to: V +10.7 meV. In such a sum each counts as positive where it favours this order. In the model, parallel spins lie 21 meV per spin above this order, with the structure held.", "Cooled in UppASD, the model ends in a spiral or canted state, 2.6 meV per spin below this order. That gain is 32.6% of the cooled state's energy. In that state the V–V pairs at 3.77 Å that are parallel in this order have a mean cosine of −0.50, and the V–V pairs at 3.77 Å that are opposed in this order have a mean cosine of −0.50.", "In a classical Monte Carlo (UppASD) the cooled state orders at 24 K, against 62 K in mean field. Since that state isn't the collinear order that was calculated, neither of its temperatures is given as a value. In one direction its order has next to no stiffness, since its layers or chains are hardly coupled or since couplings cancel, and a lone layer or chain of such spins never quite orders. So the Monte Carlo's figure is only an estimate: the temperature at which the order spreads across the finite sample that was simulated, or across one of its layers. Whether and where the real crystal orders would depend on its anisotropy and on quantum fluctuations, which are left out.", "The remaining notes are on the crystal's structure and ground state.", "In its magnetic order, a distortion strains the crystal by up to 0.5% and shifts atoms by up to 0.03 Å, which is averaged out in the structure that is given."]}, "run_times": {"this_property": ["r²SCAN+U+rVV10 single point, 16 runs (spin-polarised): from 7 s (6 atoms, 60 k-points) to 13 s (12 atoms, 36 k-points) on 4 vCPUs (AMD EPYC), summing to 2.7 min.", "UppASD, classical Heisenberg Monte Carlo temperature scan with the model's ground state (4 spins and 64 couplings per cell, supercells of some thousands of spins): 24 s on 16 vCPUs (Intel Xeon).", "Together these used 17 vCPU-minutes."]}}